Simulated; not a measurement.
{"formula": "Mn6Ge2B", "space_group": "P-62m", "property": "relaxed structure and formation energy", "method": {"name": "r²SCAN", "program": "dft", "known_error": "On magnetic metals in our tests, it missed measured formation enthalpies by 0.08 eV per atom and volumes by 2% on average. Its competing phases and elements may have used one too. Put on one zero, their energies agreed within 0.13 meV per atom in nine of ten, but about one magnetic run in fifty ended in another state."}, "notes": ["A learned potential took the relaxation's first steps, and DFT finished it. No distortion of lower symmetry was looked for, except any that an order of spins or orbitals brings, so the crystal may be unstable against one.", "The hull is built from a list of measured and predicted phases of these elements, in the same method. Most of those were relaxed by a learned potential and then loosely by DFT, which in a few left the potential's cell as it was.", "In our tests the cohesive energies of 22 transition metals missed by 0.4 eV per atom on average, and a compound carries its elements' errors in proportion.", "The states at the Fermi level are averaged over about 0.1 eV.", "A label such as Mn1 counts that element's sites, in the structure's order.", "Our list of phases has no other structure of this formula, so none was compared.", "r²SCAN can give a metal moments that are too large, or that the real one lacks, and can choose the wrong order.", "r²SCAN's large moments on Mn made several metals' volumes over 5% too large in our tests."], "values": {"formation_energy_eV_per_atom": -0.214, "energy_above_hull_meV_per_atom": 21, "cohesive_energy_eV_per_atom": 3.92, "band_gap_eV": 0.0, "states_at_fermi_level_per_eV_per_atom": 0.47, "unenhanced_sommerfeld_coefficient_mJ_per_K2_per_mol_of_atoms": 1.12, "density_g_per_cm3": 7.01, "volume_Å3_per_atom": 12.79, "magnetic_order": "ferromagnetic", "kind_of_order_is_decided_in_this_method": true, "net_moment_μB_per_formula_unit": 18.79, "dimensions_of_bonding": 3, "is_polar": false, "nearest_neighbours_Å": {"Mn–B": 2.2, "Mn–Ge": 2.54}, "neighbours": {"Mn1": "2 B at 2.20 Å (93° apart), 2 Ge at 2.54 Å and 8 Mn (2 at 2.63, 4 at 2.71 and 2 at 2.91 Å)", "Mn2": "1 B at 2.52 Å, 4 Ge at 2.55 Å and 6 Mn (4 at 2.71 and 2 at 2.91 Å)", "Ge": "9 Mn (3 at 2.54 and 6 at 2.55 Å)", "B": "9 Mn (6 at 2.20 and 3 at 2.52 Å) [BMn₉ tricapped trigonal prism]"}, "shortest_distances_of_other_pairs_Å": {"Ge–Ge": 3.18}, "lowest_mixture_of_other_formulas": [{"formula": "Mn5Ge2", "space_group": "Ibam", "share_of_atoms": 0.778, "formation_energy_eV_per_atom": -0.169, "structure_is_from": "the Materials Project"}, {"formula": "MnB", "space_group": "Pnma", "share_of_atoms": 0.222, "formation_energy_eV_per_atom": -0.468, "structure_is_from": "the Materials Project"}], "energy_above_that_mixture_meV_per_atom": 21}, "structure": {"cell": {"a": 6.468, "c": 3.176}, "sites": [["Mn", "3f", 0.2347, 0, 0], ["Mn", "3g", 0.6109, 0, 0.5], ["Ge", "2c", "1/3", "2/3", 0], ["B", "1b", 0, 0, 0.5]], "relaxed_in": "r²SCAN", "before_relaxation": {"source": "a guess, made by putting other elements into another crystal's structure, and relaxing or resizing it with learned potentials", "space_group": "P-62m", "cell": {"a": 6.487, "c": 3.165}, "sites": [["Mn", "3f", 0.2356, 0, 0], ["Mn", "3g", 0.6181, 0, 0.5], ["Ge", "2c", "1/3", "2/3", 0], ["B", "1b", 0, 0, 0.5]]}}, "notes_on_the_results": {"notes": ["The formation energy is relative to antiferromagnetic δ-Mn (lower in r²SCAN than its usual form), diamond Ge and α-rhombohedral B.", "The relaxed crystal is itself among the listed phases, one built by analogy with a form of Ni₆Ge₂B."]}, "run_times": {"relaxation_and_ground_state": ["The learned potential PET-OMat, first guess at the structure, which DFT may not use (9 atoms): 8 s on 4 vCPUs (AMD EPYC).", "r²SCAN single point, 7 runs (9 atoms, spin-polarised): from 13 s (128 k-points) to 50 s (1,024 k-points) on 4 vCPUs (AMD EPYC), summing to 3.0 min.", "r²SCAN single point, 6 runs (18 atoms, spin-polarised): from 13 s (6×6×6 k-mesh, light settings) to 26 s (8×8×8 k-mesh) on 16 vCPUs (AMD EPYC), summing to 1.8 min.", "r²SCAN relaxation, 3 runs (spin-polarised): from 19 s (9 atoms, 432 k-points, 7 steps) to 64 s (18 atoms, 6×6×6 k-mesh, 8 steps) on 16 vCPUs (AMD EPYC), summing to 1.9 min.", "r²SCAN single point with band energies (9 atoms, 1,024 k-points, bands at 172 k-points, spin-polarised): 26 s on 16 vCPUs (AMD EPYC).", "Together these used 79 vCPU-minutes."]}}